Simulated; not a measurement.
{"formula": "NbAuB", "space_group": "Cmcm", "property": "Bader charges", "method": {"name": "r²SCAN, with Bader's analysis of the density", "program": "our DFT code", "known_error": "In our tests on over 100 crystals, our DFT code's and VASP's mean charges of an element differed by 0.01 e in the median, and by about 0.3 e at most, in perchlorates, where our DFT code's match a calculation with all the electrons."}, "notes": ["A Bader charge is not an oxidation state: in a salt it's usually smaller, and in an alloy it also counts how the atoms share the space.", "Our own script averages the atoms' charges, and gives any maximum of the density on a bond between two like atoms of a non-metal or metalloid to those atoms.", "Electrons between the atoms, as in an electride, count as an atom's unless the density has a maximum there.", "The values leave out spin–orbit coupling."], "structure": {"cell": {"a": 3.299, "b": 15.983, "c": 3.061}, "sites": [["Nb", "4c", 0, 0.0811, 0.25], ["Au", "4c", 0, 0.3042, 0.25], ["B", "4c", 0, 0.4757, 0.25]], "relaxed_in": "r²SCAN", "starting_structure": "a calculated one from the Alexandria database"}, "values": {"mean_charges_e": {"Nb": 1.39, "Au": -0.55, "B": -0.84}, "mean_basin_volumes_Å3": {"Nb": 12.5, "Au": 19.2, "B": 8.7}}, "ground_state": {"method": "r²SCAN", "program": "our DFT code", "energy_above_hull_meV_per_atom": 66, "magnetic_order": "none"}, "run_times": {"this_property": ["Our DFT code, r²SCAN single point with Bader charges (6 atoms, 1,024 k-points): 26 s on 4 vCPUs (AMD EPYC)."]}}